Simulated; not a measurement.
{"formula": "LaAuO3", "space_group": "P2_1/m", "property": "Bader charges", "method": {"name": "r²SCAN, with Bader's analysis of the density", "program": "our DFT code", "known_error": "In our tests on over 100 crystals, our DFT code's and VASP's mean charges of an element differed by 0.01 e in the median, and by about 0.3 e at most, in perchlorates, where our DFT code's match a calculation with all the electrons."}, "notes": ["Sites are numbered by element in the order of the structure's list, and are given only where an element's atoms differ by 0.05 e or more.", "A Bader charge is not an oxidation state: in a salt it's usually smaller, and in an alloy it also counts how the atoms share the space.", "Our own script averages the atoms' charges, and gives any maximum of the density on a bond between two like atoms of a non-metal or metalloid to those atoms.", "The values leave out spin–orbit coupling.", "The remaining notes are on the crystal's structure and ground state.", "In our tests on compounds of Rh, Ir, Pd, Pt or Au with oxygen or a halogen, the gap in r²SCAN was typically 30 to 50% narrower than HSE06's, which may itself be too wide."], "caution": "The crystal's structure or ground state is in some doubt; see the notes after the results.", "structure": {"cell": {"a": 3.97, "b": 6.596, "c": 6.485, "beta": 111.81}, "sites": [["La", "2e", 0.2997, 0.25, 0.5899], ["Au", "2a", 0, 0, 0], ["O", "2e", 0.709, 0.25, -0.0037], ["O", "4f", 0.1437, 0.5271, 0.3287]], "relaxed_in": "r²SCAN", "starting_structure": "a calculated one from the Alexandria database"}, "values": {"mean_charges_e": {"La": 2.19, "Au": 1.13, "O": -1.11}, "charges_of_unlike_sites_e": {"O1": -0.95, "O2": -1.18}, "mean_basin_volumes_Å3": {"La": 19.2, "Au": 18.6, "O": 13.7}}, "ground_state": {"method": "r²SCAN", "program": "our DFT code", "energy_above_hull_meV_per_atom": 26, "magnetic_order": "none"}, "notes_on_the_results": {"notes": ["The remaining notes are on the crystal's structure and ground state.", "The crystal's relaxation moved far from the starting structure.", "The crystal lies 26 meV per atom above another structure of this formula, a measured one (COD 1510212) in space group Pbcm."]}, "run_times": {"this_property": ["Our DFT code, r²SCAN single point with Bader charges (10 atoms, 240 k-points): 25 s on 4 vCPUs (AMD EPYC)."]}}